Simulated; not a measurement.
{"formula": "Na4NiRuO6", "space_group": "C2", "property": "orbital make-up of the electronic states", "method": {"name": "r²SCAN+U (U = 2.4 eV on Ni), with Löwdin's projections of the states", "program": "our DFT code", "known_error": "In our tests on eleven compounds of Cr to Ni, VASP's U, which acts on other orbitals than our DFT code's, gave the d states 1 to 9 points more of the valence edge, in one made the lowest empty state another band's, and moved the d states' centre up by up to 0.4 eV and the anion's p down by up to 0.6 in the five where those were compared, while another choice of orbitals often changes a share by 10 to 60% of itself."}, "notes": ["Our DFT code projects the states on free atoms' orbitals, made orthogonal by Löwdin's method, and our own script averages over energy, so counts and shares are approximate.", "A shell's centre is the mean energy of the middle 80% of its filled states, over all its element's atoms, and its marks are the means around their 10% and 90% points. Its count includes its share of the bonds, so a formally empty shell has one too.", "What a shell has below the lowest energy that is counted, as in the 2s bands of N, O and F, is left out, so its count can be short.", "Energies are from the valence-band top, and states are counted down to −12 eV. A shell may have gaps between its marks, so its centre is a mean and needn't be a level. Weight in a distant band can pull a mark far out, and the centre too.", "The U lowers the filled states of the shell that it acts on and raises the empty ones, so these figures depend on its size.", "The shares of the highest filled and the lowest empty state are means over any states that are degenerate with them. Those within 0.3 eV can differ, since a flatter band nearby can outweigh that state.", "The rest of the states lies in shells that aren't named, such as most elements' outer s, or in no orbital, as between the atoms. Most metals' empty p shells aren't projected on, so their neighbours' counts and shares take in part of that weight.", "The remaining notes are on the crystal's structure and ground state.", "r²SCAN+U can choose the wrong magnetic order, or give one to a crystal that really has none."], "caution": "The crystal's structure or ground state is in some doubt; see the notes after the results.", "structure": {"cell": {"a": 5.37, "b": 9.128, "c": 5.62, "beta": 109.63}, "sites": [["Na", "2a", 0, 0, 0], ["Na", "2a", 0, 0.3165, 0], ["Na", "2a", 0, 0.6645, 0], ["Na", "2b", 0, 0.1571, 0.5], ["Ni", "2b", 0, 0.8203, 0.5], ["Ru", "2b", 0, 0.4856, 0.5], ["O", "4c", 0.1977, 0.6563, 0.7046], ["O", "4c", 0.2436, 0.4711, 0.3053], ["O", "4c", 0.238, 0.3452, 0.7177]], "relaxed_in": "r²SCAN+U (U = 2.4 eV on Ni)", "starting_structure": "a calculated one from the Open Quantum Materials Database"}, "values": {"filled_shells": {"Ni 3d": {"electrons_per_atom": 8.1, "centre_eV": -3.32, "lower_mark_eV": -5.3, "upper_mark_eV": -1.3}, "Ru 4d": {"electrons_per_atom": 5.6, "centre_eV": -4.05, "lower_mark_eV": -5.8, "upper_mark_eV": -0.2}, "O 2p": {"electrons_per_atom": 5.0, "centre_eV": -2.65, "lower_mark_eV": -5.2, "upper_mark_eV": -0.8}}, "shares_within_0.3_eV_of_the_valence_band_top_percent": {"O 2p": 60, "Ru 4d": 31, "Ni 3d": 5, "the rest": 4}, "shares_within_0.3_eV_of_the_conduction_band_bottom_percent": {"O 2p": 62, "Ni 3d": 26, "Ru 4d": 8, "the rest": 4}, "shares_of_the_highest_filled_state_percent": {"O 2p": 59, "Ru 4d": 34, "Ni 3d": 3, "the rest": 3}, "shares_of_the_lowest_empty_state_percent": {"O 2p": 61, "Ni 3d": 27, "Ru 4d": 6, "the rest": 6}}, "ground_state": {"method": "r²SCAN+U", "program": "our DFT code", "energy_above_hull_meV_per_atom": 25, "magnetic_order": "antiferromagnetic"}, "notes_on_the_results": {"notes": ["The remaining notes are on the crystal's structure and ground state.", "The electrons with a U may settle in several states, and this is the lowest that a search found in this cell.", "The crystal has moments on Ru, which has no U, and in our tests on such compounds the gap in r²SCAN+U was typically a third of HSE06's.", "The ground state leaves out spin–orbit coupling, which is strong on Ru, and can change or remove the moments, and with them the order and any gap."]}, "run_times": {"this_property": ["Our DFT code, r²SCAN+U single point with density of states (24 atoms, 150 k-points, 704-point k-mesh for the density of states, spin-polarised): 89 s on 16 vCPUs (AMD EPYC)."]}}